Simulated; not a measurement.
{"reaction": "[MoOF₄(OH)]⁻ + e⁻ ⇌ [MoOF₄(OH)]²⁻", "what": "Reduction of Mo(VI) with 4 × fluoride, at a net charge of −1, to Mo(V), with no proton", "ligand": {"name": "fluoride", "as_a_neutral_molecule": "HF", "SMILES_without_its_movable_protons,_and_with_its_donors_numbered": "[F-:1]"}, "about": "An equilibrium in water at 25 °C and infinite dilution, of the sort that decides what wet etches, cleans and polishes dissolve and keep in solution. A complex here has one central atom, and is given in its lowest form found, with whatever number of bound waters that has. Ions and ligands are crossed to fill series, so many of these species would really precipitate, polymerise or react further, or form too slowly to be seen, and none of that is considered.", "series": ["Reduction of M(VI) with 4 × fluoride, at a net charge of −1, to M(V), with no proton", "Reduction of Mo(VI) with 4 × L, at a net charge of −1, to Mo(V), with no proton", "Reduction of Mo(VI) with n × fluoride, at a net charge of −1, to Mo(V), with no proton", "Reduction of Mo(VI) with 4 × fluoride, at a net charge of q, to Mo(V), with no proton"], "method": {"solvent": "There are two models of the water, both inside a continuum. The fuller one gives each solute 12 explicit outer waters, beyond any that are bound to its centre. The other has no outer waters. The continuum has no hydrogen bonds, and hydrates small or highly charged ions too weakly, so without outer waters a reaction that neutralises charge is often too favourable by many powers of ten.", "structures": "The learned potential OrbMol-v2, with a cheap continuum and corrections from DFT, searched the number of bound waters, the donors, the protons' places, the shape and the conformation. The lowest forms were then relaxed in B3LYP-D4 by PySCF, in C-PCM water with SMD's radii, with def2-SVP on H to F, def2-TZVP on heavier atoms (less the main groups' f functions), and diffuse functions on N, chalcogens and halogens. They were ranked by their free energy in ωB97M-V, the main method, less 8 kJ/mol for each bound water, which is our estimate of its gain from outer waters. The lowest was given outer waters, as were any close second and any likely form with one or two more bound waters, which may last only among outer ones. The lowest of those was then taken, by that method and the potential's vibrations, or by DFT's own where those were in doubt. It's used in every method. The model with no outer waters uses the form from which that cluster was begun, which needn't be its own lowest. Except under its clusters, a species is described below as it is with no outer waters.", "outer_waters": "The learned potential searched about 250 arrangements of the outer waters on that form, and B3LYP-D4 relaxed the whole of the likeliest cluster in which the solute keeps its protons and ligands. Its vibrations are from one-sided differences of DFT's forces, less the potential's estimate of their anharmonic error. A solute X has the chemical potential of X(H₂O)₁₂, less that of (H₂O)₁₂ at a twelfth of the liquid's concentration. One minimum so stands for the liquid's many arrangements. Bound waters may come off as it relaxes, which leaves more than 12 outer ones, and those further ones are subtracted at water's own chemical potential. The solute's conformation isn't searched again among the waters, so it may keep an inner hydrogen bond that they would really open. A free ligand, or an ion with only water's ligands, usually has the mean of two or three independent searches. Any CCSD(T) value with outer waters is ωB97M-V's, plus what CCSD(T) changes in the reaction without them, in which each proton is for this counted as H₃O⁺ less H₂O. There is none if a species has another form among the waters.", "free_energies": "All methods share the terms for nuclear motion: a rigid rotor with B3LYP-D4's unscaled harmonic vibrations, from differences of its forces, with Grimme's free-rotor entropy for modes under about 100 cm⁻¹. Small imaginary wavenumbers, which waters' nearly free turns often give, count as real. The terms include the spin's multiplicity and the symmetry number, which for a complex and its clusters is that of its donors on the nearest ideal polyhedron, halved if it's chiral and its ligand isn't. A linear complex has the whole molecule's, if that is larger. Other forms, conformers and orbital degeneracy aren't counted. Solutes are at 1 mol/L, and water is the pure liquid.", "stand_ins": "So it searched again, with a closed-shell element standing in for the centre, for the forms and outer waters of [MoOF₄(OH)]⁻, and for the forms and outer waters of [MoOF₄(OH)]²⁻. DFT relaxed both results with the real element, and the second was taken if it was clearly lower or a new form.", "energies": "Final energies are single points by PySCF, in the def2-TZVPD basis with density fitting, in SMD's continuum of water at 25 °C, with SMD18's radii for Br and I and at least 2 Å for each metal. Elements past Kr have def2's scalar-relativistic core potentials, and there is no other relativity, no spin–orbit coupling and no counterpoise correction. The second continuum is C-PCM, with 1.2 times the van der Waals radii (1.32 Å for H, and at least 2.4 Å for metals) and no surface tensions. The values in a vacuum are on the same structures. There most ions with two or more negative charges don't bind their last electrons, which only the basis holds in. Open shells are unrestricted. Several fillings of the centre's open shell were tried where its levels lie close.", "water": "With outer waters, a water molecule's chemical potential is the step from (H₂O)₁₂ to (H₂O)₁₃, by the means of about 16 searches of each. Without them, it's that of one molecule in the continuum, at 55.34 mol/L.", "protons": "With outer waters, the proton's chemical potential is calculated, as the step from (H₂O)₁₂ to H⁺(H₂O)₁₂. Without them it isn't calculated: its hydration free energy is −1112.5 kJ/mol, which Tissandier and colleagues derived from measurements (as given by Kelly, Cramer and Truhlar, J. Phys. Chem. B 111, 408).", "electrons": "The electron is at the standard hydrogen electrode, with H₂ gas at 1 bar calculated in the same method.", "properties": "Charges, spins and Wiberg's bond orders are of ωB97M-V's orbitals in SMD, in intrinsic atomic orbitals that are built on the free atoms' Hartree–Fock orbitals. The frontier levels are that calculation's too, where the lowest empty one is often a diffuse state, and the dipole is about the centre of mass.", "tests": "Of 464 species that were searched again with twice the starts, 13 came out over 14 kJ/mol lower with outer waters, which is 2.5 powers of ten in a constant, and 13 as much higher. The largest fall was 25 kJ/mol. Of 925 searches of outer waters on ions that had several, 1 ended over 25 kJ/mol above their middle one, or the lower of two. Such a stray is left out, but wouldn't be noticed in a complex with a ligand, which nearly always has only one. In 189 reactions with no outer waters, ωB97M-V/def2-QZVPPD was 2.9 kJ/mol from the main method on average (4.2% of their free energies' mean size). In 189 reactions with no outer waters, ωB97M-V by Psi4 was 0.9 kJ/mol from the main method on average (1.3% of their free energies' mean size).", "runs": "The runs below include those on rival forms, whose warnings needn't apply to the forms that are used."}, "no_value_with_outer_waters": "No cluster of [MoOF₄(OH)]⁻ lasted in DFT: in 5 attempts, a hydroxide or hydronium ion split off.", "results": [{"model": "with no outer waters", "equation": "[MoOF₄(OH)]⁻ + e⁻ ⇌ [MoOF₄(OH)]²⁻", "known_error": "Against 76 potentials that were measured, or follow from measured constants, ωB97M-V's values with no outer waters were 0.47 V off on average (83% of their mean size), with a mean error of +0.43. The other methods' average misses were: PBE0-D3(BJ) 0.36, r²SCAN-D4 0.27, LC-ωPBE-D3(BJ) 0.44, CCSD(T) 0.29 (on 12). Between like-charged cases that differ only in the ion or the ligand, the 104 changes were off by 29% of their measured mean size, and 99% of the 83 of 0.2 V or more had the right sign. Within one oxidation state, the 46 changes were off by 18% of their measured mean size, and 100% of the 35 of 0.2 V or more had the right sign. The check of ωB97M-V, whose marks were 0.3 V, 50% and 85%, was missed. For the 4 with this case's charges, the mean error was +0.18. Too few have this ion or this ligand to give an error for those.", "standard potential against the hydrogen electrode, in V": {"ωB97M-V": 0.52, "PBE0-D3(BJ)": 0.18, "r²SCAN-D4": -0.21, "LC-ωPBE-D3(BJ)": 0.43}, "agreement": "The 4 methods differ in sign, and span 0.73, or 140% of ωB97M-V's value. They share the structures and the model of the water, whose errors aren't in that spread.", "in_another_continuum": {"ωB97M-V in C-PCM": 0.42}}], "free_energy's_parts_kJ_per_mol, with H₂ as the reductant": {"ωB97M-V energy in a vacuum": 1724.9, "ωB97M-V SMD solvation": -638.5, "the protons' cited hydration": -1112.5, "B3LYP-D4 nuclear motion, with spin and symmetry": -23.7, "total with no outer waters": -49.9}, "species": [{"species": "[MoOF₄(OH)]⁻", "spin": "singlet", "coordination_number": 6, "shape": "octahedral", "opposite_each_other": ["F and F", "F and O", "F and OH"], "bonds_to_the_centre": [{"donor": "F", "B3LYP-D4_lengths_Å": [1.907, 1.907, 1.923, 2.019], "ωB97M-V_bond_orders": [0.62, 0.62, 0.58, 0.41]}, {"donor": "O", "B3LYP-D4_lengths_Å": [1.685], "ωB97M-V_bond_orders": [1.89]}, {"donor": "OH", "B3LYP-D4_lengths_Å": [1.879], "ωB97M-V_bond_orders": [0.95]}], "ωB97M-V_charges_e": {"Mo": 2.12, "F, on average": -0.58, "OH": -0.3, "O": -0.49}, "most_positive_proton": {"on": "O", "ωB97M-V_charge_e": 0.425, "B3LYP-D4_bond_length_Å": 0.975}, "ωB97M-V_levels_eV": {"highest filled": -11.951, "lowest empty": -1.249}, "ωB97M-V_dipole_D": 3.52, "ωB97M-V_SMD_solvation_energy_kJ_per_mol": -229.0, "B3LYP-D4_zero_point_energy_kJ_per_mol": 64.4, "symmetry_number": 1, "searched": {"relaxations by the learned potential": 528, "constitutions ranked by DFT": 14, "forms that DFT began to relax": 19}, "B3LYP-D4_harmonic_wavenumbers_cm⁻¹": "123 140 175 221 237 265 287 298 310 433 510 531 564 579 656 716 994 3727", "B3LYP-D4_atoms_Å": "Mo 0.000 0.000 0.000; F -0.885 0.995 1.365; F 1.615 0.699 0.775; F 1.136 -0.601 -1.409; F 0.000 1.751 -1.006; O -1.577 -0.307 -0.974; O -0.041 -1.473 0.817; H -1.863 0.393 -1.590"}, {"species": "[MoOF₄(OH)]²⁻", "spin": "doublet", "spins_tried": ["doublet"], "ωB97M-V_⟨S²⟩": 0.756, "coordination_number": 6, "shape": "octahedral", "opposite_each_other": ["F and F", "F and O", "F and OH"], "bonds_to_the_centre": [{"donor": "F", "B3LYP-D4_lengths_Å": [1.981, 1.983, 2.02, 2.055], "ωB97M-V_bond_orders": [0.51, 0.5, 0.45, 0.38]}, {"donor": "O", "B3LYP-D4_lengths_Å": [1.707], "ωB97M-V_bond_orders": [1.79]}, {"donor": "OH", "B3LYP-D4_lengths_Å": [1.978], "ωB97M-V_bond_orders": [0.66]}], "ωB97M-V_charges_e": {"Mo": 1.92, "F, on average": -0.68, "O": -0.66, "OH": -0.54}, "ωB97M-V_spin_on_the_centre": 0.95, "most_positive_proton": {"on": "O", "ωB97M-V_charge_e": 0.382, "B3LYP-D4_bond_length_Å": 0.97}, "ωB97M-V_levels_eV": {"highest filled": -8.205, "lowest empty": 0.789}, "ωB97M-V_dipole_D": 3.52, "ωB97M-V_SMD_solvation_energy_kJ_per_mol": -867.5, "B3LYP-D4_zero_point_energy_kJ_per_mol": 60.2, "symmetry_number": 1, "searched": {"relaxations by the learned potential": 352, "constitutions ranked by DFT": 7, "forms that DFT began to relax": 14}, "B3LYP-D4_harmonic_wavenumbers_cm⁻¹": "126 147 171 197 230 242 258 271 285 329 378 446 487 490 556 758 932 3768", "B3LYP-D4_atoms_Å": "Mo 0.000 0.000 0.000; F 1.695 1.150 0.163; F -0.376 1.376 -1.431; F -0.703 1.234 1.384; F 1.080 -1.052 -1.285; O -1.478 -0.801 -0.295; O 0.756 -1.132 1.434; H 0.536 -0.824 2.328", "its_clusters_with_outer_waters": [{"hydrogen_bonds_given_to_the_outer_waters": 1, "hydrogen_bonds_taken_from_them": 9, "ωB97M-V_charge_on_them_e": -0.41, "B3LYP-D4_bonds_to_the_centre_Å": {"F": [1.994, 2.005, 2.019, 2.048], "O": [1.699], "OH": [1.966]}, "ωB97M-V_chemical_potential_less_that_with_no_outer_waters_kJ_per_mol": -14.5}], "the_first_cluster's_B3LYP-D4_atoms_Å": "Mo 0.000 0.000 0.000; F 1.944 0.403 -0.502; F -0.328 1.439 -1.378; F 0.330 1.385 1.413; F 0.081 -1.291 -1.518; O -1.650 -0.173 0.369; O 0.753 -1.352 1.211; H 0.228 -2.171 1.358; O -1.900 -3.058 -2.212; H -1.762 -3.762 -1.529; H -1.162 -2.436 -2.054; O -2.516 0.953 -2.973; H -2.974 0.233 -2.488; H -1.727 1.147 -2.426; O -0.947 -3.415 1.992; H -0.604 -3.930 2.738; H -1.547 -2.732 2.391; O -3.695 -1.127 -1.405; H -3.197 -0.786 -0.639; H -3.144 -1.891 -1.706; O -2.462 -1.320 2.858; H -2.486 -0.936 1.961; H -1.812 -0.736 3.318; O 1.311 -5.453 -0.778; H 1.753 -5.672 0.056; H 1.687 -4.574 -1.047; O 2.208 -3.044 -1.655; H 2.890 -2.556 -1.136; H 1.434 -2.445 -1.641; O 3.102 -1.388 2.427; H 3.101 -2.030 3.152; H 2.186 -1.424 2.025; O 3.942 -1.368 -0.257; H 3.280 -0.652 -0.396; H 3.863 -1.543 0.703; O -1.373 -4.943 -0.284; H -0.430 -5.169 -0.470; H -1.324 -4.412 0.543; O -0.583 0.471 3.870; H -0.240 0.828 3.024; H 0.181 0.029 4.271; O 2.792 1.392 2.774; H 2.989 0.431 2.747; H 1.956 1.464 2.275"}], "run_times": ["a search by a learned potential (OrbMol-v2, with a cheap continuum), with single points by B3LYP-D4 in C-PCM water in PySCF, 2 runs (3 to 11 atoms): 18 to 117 s each on 8 vCPUs (AMD EPYC).", "relaxation of the likeliest forms by B3LYP-D4 in C-PCM water, in PySCF, 2 runs (3 to 8 atoms): 17 to 230 s each on 4 vCPUs (AMD EPYC, Intel Xeon).", "a search by a learned potential (OrbMol-v2, with a cheap continuum), with single points and forces by B3LYP-D4 in C-PCM water in PySCF, 2 runs (11 atoms): 115 to 130 s each on 8 vCPUs (AMD EPYC).", "relaxation of the likeliest forms by B3LYP-D4 in C-PCM water, in PySCF, 4 runs (11 atoms): 66 to 535 s each on 8 vCPUs (AMD EPYC, Intel Xeon).", "a search by a learned potential (OrbMol-v2, with a cheap continuum and a closed-shell stand-in for the centre), with single points and forces by B3LYP-D4 in C-PCM water in PySCF, 2 runs (11 atoms): 224 to 236 s each on 8 vCPUs (AMD EPYC).", "vibrations by B3LYP-D4 in C-PCM water, in PySCF, 4 runs (2 to 8 atoms): 5 to 230 s each on 4 vCPUs (AMD EPYC, Intel Xeon).", "def2-TZVPD single points in PySCF, in four functionals in SMD water, and in ωB97M-V also in C-PCM and a vacuum, 6 runs (2 to 8 atoms): 5 to 212 s each on 4 vCPUs (AMD EPYC, Intel Xeon).", "a search for forms with more bound waters by a learned potential (OrbMol-v2, with a cheap continuum), with single points by B3LYP-D4 in C-PCM water in PySCF (11 atoms): 30 s on 8 vCPUs (Intel Xeon).", "a search of outer waters by a learned potential (OrbMol-v2, with a cheap continuum), 2 runs (44 atoms): 715 to 753 s each on 32 vCPUs (AMD EPYC).", "relaxation with outer waters by B3LYP-D4 in C-PCM water, in PySCF, 4 runs (44 atoms): 1,022 to 1,990 s each on 16 vCPUs (AMD EPYC).", "a search of outer waters by a learned potential (OrbMol-v2, with a cheap continuum), with a closed-shell stand-in for the centre, 2 runs (44 atoms): 836 to 1,102 s each on 32 vCPUs (AMD EPYC).", "vibrations with outer waters by B3LYP-D4 in C-PCM water, in PySCF, 2 runs (44 atoms): 1,793 to 4,798 s each on 32 vCPUs (AMD EPYC, Intel Xeon).", "def2-TZVPD single points in PySCF, in three functionals in SMD water (44 atoms): 906 s on 16 vCPUs (AMD EPYC).", "relaxation by B3LYP-D4 in C-PCM water, in PySCF (2 atoms): 17 s on 4 vCPUs (AMD EPYC)."]}